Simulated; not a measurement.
{"formula": "YScCr2B8", "space_group": "Pmc2_1", "property": "magnetic ground state among collinear orders", "method": {"name": "r²SCAN", "program": "dft", "known_error": "On metals of V to Ni other than oxides and halides in our tests, it told rightly whether a magnet has a net moment or is an antiferromagnet in 82 of 96, made strong magnets' net moments 14% too large on average, and gave moments to 13 of 22 that have no magnetic order. Its competing phases and elements may have used any of our builds. Put on one zero, their energies agreed within 0.13 meV per atom in nine of ten, but about one magnetic run in fifty ended in another state."}, "notes": ["The moments are spins alone, and a site's is that within a sphere whose radius is about 0.4 of its atom's shortest bond.", "A label such as Cr1 counts that element's sites, in the structure's order.", "The polarisation is averaged over about 0.1 eV, and is negative since it favours the spin of the negative moments.", "Moments that are too large can reverse the polarisation's sign, as they do in iron.", "r²SCAN puts the magnetic metals Cr, Fe and Co too low in energy beside many of their compounds, so one that has been made can seem unstable, most of all where that element is among its competing phases.", "r²SCAN can give a metal moments that are too large, or that the real one lacks, and can choose the wrong order."], "caution": "Some of these results are doubtful; see the notes after them.", "structure": {"cell": {"a": 3.388, "b": 5.876, "c": 11.355}, "sites": [["Y", "2a", 0, 0.1244, 0], ["Sc", "2a", 0, 0.3744, 0.302], ["Cr", "2a", 0, 0.1241, 0.7347], ["Cr", "2a", 0, 0.379, 0.5686], ["B", "2b", 0.5, 0.0382, 0.3356], ["B", "2b", 0.5, 0.1143, 0.1847], ["B", "2b", 0.5, 0.1398, 0.6052], ["B", "2b", 0.5, 0.2292, 0.4577], ["B", "2b", 0.5, 0.2771, 0.8431], ["B", "2b", 0.5, 0.3683, 0.7001], ["B", "2b", 0.5, 0.3851, 0.1208], ["B", "2b", 0.5, 0.4671, 0.965]], "relaxed_in": "r²SCAN", "starting_structure": "a calculated one from the Open Quantum Materials Database"}, "values": {"magnetic_order": "ferrimagnetic", "kind_of_order_is_decided_in_this_method": true, "net_moment_μB_per_formula_unit": 0.0, "site_moments_μB": {"Cr1": 1.56, "Cr2": -1.56}, "spin_polarisation_at_fermi_level_percent": -1, "list_of_orders": [{"order": "the ground state's order (spins opposed in all of the Cr1–Cr2 pairs at 2.38 Å, all at 4.77 Å, all at 4.79 Å and none of the Cr2–Cr2 pairs at 5.85 Å)", "energy_meV_per_magnetic_atom": -192}, {"order": "spins opposed in all of the Cr1–Cr2 pairs at 2.38 Å, all at 4.77 Å, none at 4.79 Å and all of the Cr2–Cr2 pairs at 5.85 Å", "energy_meV_per_magnetic_atom": -143}, {"order": "spins opposed in all of the Cr1–Cr2 pairs at 2.38 Å, none at 4.77 Å, all at 4.79 Å and none of the Cr2–Cr2 pairs at 5.85 Å", "energy_meV_per_magnetic_atom": -141}, {"order": "parallel spins (0.7 μB on Cr)", "energy_meV_per_magnetic_atom": 0}]}, "ground_state": {"method": "r²SCAN", "program": "dft", "energy_above_hull_meV_per_atom": 10}, "notes_on_the_results": {"notes": ["By their coarse meshes of k-points, the list's energies can be several meV off.", "Its opposed Cr moments are equal, as in an antiferromagnet, and it counts as ferrimagnetic only because no symmetry relates their sites. Spins are opposed in all of the Cr1–Cr2 pairs at 2.41 Å and in none of the Cr1–Cr1 pairs at 3.39 Å.", "This is the lowest state found from 25 collinear starts. The list's distances and energies, per Cr, are from rougher runs with fewer k-points, on the structure relaxed from parallel spins. With the two compared states relaxed and with the full k-points, this state lies 198 meV per Cr below parallel spins. The list leaves out further states, from −140 up."]}}